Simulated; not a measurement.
{"formula": "Y5CuIn4", "space_group": "P4/mmm", "property": "plasma frequency and Fermi velocity", "method": {"name": "r²SCAN", "program": "The DFT code and BoltzTraP2 26.3.1", "known_error": "In our tests on 28 metals, its plasma frequencies missed the measured ones by 13% in the median and were mostly too high, most of all in the magnets Fe and FeSn, at 1.7 and 2.6 times the measured."}, "notes": ["BoltzTraP2 interpolated the bands from 2163 irreducible k-points. The sums over the Fermi surface are at 300 K, without spin–orbit coupling. The plasma frequency is Drude's, unscreened. All electrons are taken to have one mean free path λ, which isn't calculated. Correlations that make electrons heavier are left out.", "These are the figures of the magnetic order that is given, and can change much with that order."], "caution": "The crystal's structure or ground state is in some doubt; see the notes after the results.", "structure": {"cell": {"a": 3.522, "c": 20.414}, "sites": [["Y", "1a", 0, 0, 0], ["Y", "2g", 0, 0, 0.2092], ["Y", "2g", 0, 0, 0.4175], ["Cu", "1d", 0.5, 0.5, 0.5], ["In", "2h", 0.5, 0.5, 0.1049], ["In", "2h", 0.5, 0.5, 0.3141]], "relaxed_in": "r²SCAN", "starting_structure": "a calculated one from the Alexandria database"}, "values": {"plasma_frequency_eV": 3.33, "rms_fermi_velocity_1e5_m_per_s": 4.26, "resistivity_times_mean_free_path_1e-16_ohm_m2": 22.3, "lowest_plasma_frequency_eV": 2.31, "highest_plasma_frequency_eV": 3.73, "resistivity_times_mean_free_path_along_best_axis_1e-16_ohm_m2": 18.5, "resistivity_times_mean_free_path_along_worst_axis_1e-16_ohm_m2": 37.2}, "ground_state": {"method": "r²SCAN", "program": "dft", "energy_above_hull_meV_per_atom": 34, "magnetic_order": "antiferromagnetic", "kind_of_order_is_decided_in_this_method": false}, "notes_on_the_results": {"notes": ["The plasma frequency is 3.73 eV in the ab plane and 2.31 along c, with a root mean square of 3.33. On their own k-mesh, these sums have 0.59 states per eV and atom at the Fermi level.", "The resistivity times λ is 18.5 × 10⁻¹⁶ Ω m² in the ab plane and 37.2 along c, with a harmonic mean of 22.3.", "The remaining notes are on the crystal's structure and ground state.", "The magnetic order is undecided, since the lowest states are too close to rank with confidence. DFT often gives a metal weak moments that the real one lacks, so this one's may not be real."]}, "run_times": {"this_property": ["r²SCAN single point with band energies, 16 runs (20 atoms, 196 k-points, spin-polarised): from 41 s (bands at 36 k-points) to 3.1 min (bands at 320 k-points) on 16 vCPUs (AMD EPYC), summing to 34 min.", "BoltzTraP2, band interpolation and Boltzmann transport, 6 runs (20 atoms): from 8 s (36 bands, 36 irreducible k-points) to 52 s (36 bands, 2,163 irreducible k-points) on 4 vCPUs (Intel Xeon), summing to 1.9 min.", "Together these used 9.3 vCPU-hours."]}}